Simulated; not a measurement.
{"reaction": "Hf(nPr)(OMe)3 → Hf(OMe)3 + nPr", "what": "Loss of nPr from trimethoxo(propyl)hafnium as a radical, in the gas", "ligands": {"nPr": "propyl", "OMe": "methoxo"}, "about": "Each species is calculated as one uncharged molecule in vacuum, in its lowest form found, whatever its form in a real solid, liquid or vapour. Molecules are chosen to fill series, and some have never been made.", "series": ["Loss of nPr from M(nPr)(OMe)3 as a radical, in the gas", "Loss of X from Hf(OMe)3X as a radical, in the gas", "Loss of nPr from Hf(nPr)Z3 as a radical, in the gas"], "method": {"program": "The DFT code, in Gaussian basis sets, with all electrons and scalar relativity (X2C).", "structures": "Shapes, conformers and spins were searched with the learned potential OrbMol-v2. The lowest few of each spin were then relaxed in PBE0-D3(BJ), which also gave the harmonic vibrations. That used x2c-TZVPPall on C and H, and the energies' basis on other atoms.", "energies": "Single points on those structures, each with a search for lower electronic states, in x2c-TZVPPall (quadruple zeta from K on) with added diffuse functions, and with no counterpoise correction. Open shells are unrestricted, and so is a singlet where that lowers it. Each species has the spin that is lowest in ωB97M-V, which is the main method. ωB97M(2) is a double hybrid. Its second-order term can fail badly for a partly filled d shell, above all in the first row.", "CCSD(T)": "On restricted Hartree–Fock orbitals, in x2c-TZVPPall, plus MP2's change on going to x2c-QZVPPall with added diffuse functions. Hf to Hg instead have cc-pwCVTZ-PP and cc-pwCVQZ-PP, with core potentials. The valence is correlated, with any shells just under it, and the rest is frozen. It isn't extrapolated to a complete basis.", "thermal_terms": "An ideal gas at 1 bar, of rigid rotors with PBE0-D3(BJ)'s unscaled harmonic vibrations. The entropy of modes under about 100 cm⁻¹ is damped by Grimme's formula. Only one conformer counts, so entropies and free energies of floppy molecules are rough. All the methods share these terms, and the spin–orbit shift.", "charges_and_bond_orders": "Intrinsic charges and spin populations come from the DFT code's own form of intrinsic atomic orbitals, and bond orders are Wiberg–Mayer indices in similar orbitals.", "spin_orbit_coupling": "Its shift is that of self-consistent two-component PBE0, in a triple-zeta basis with spin–orbit core potentials on heavy atoms. A light degenerate radical has its first-order lowering instead, and a free F, Cl or Br atom has its hydride's shift plus that lowering (an atom's from the DFT code's built-in PBE atom)."}, "check_against_measurements": "This reaction counts as unchecked, as the check had too few cases like it. On 30 measured transition metals' bond enthalpies (nearly all to F, Cl or methyl, and none of them to Zr or Hf), ωB97M-V is off by a mean of 18 kJ/mol (4.8%), and passes the marks that were set beforehand.", "check_of_the_search": "Of 139 random reactions that were searched again, with 2.5 times the effort and other random starts, 0 of 263 species and 2 of 32 saddles came out over 4 kJ/mol lower. The largest fall in a barrier was 41 kJ/mol (13%). The reaction enthalpies moved by a mean of 0.1 kJ/mol (0.04%). That leaves out 1 whose repeat hadn't ended.", "products_less_reactants": {"enthalpy_at_298_K_kJ_per_mol": {"ωB97M-V": 304.5, "PBE0-D3(BJ)": 288.3, "r²SCAN-D4": 275.1, "ωB97M(2)": 303.9, "CCSD(T)": 300.9}, "agreement": "The 5 values agree on its sign. They span 29 kJ/mol, or 10% of ωB97M-V's.", "its_parts_kJ_per_mol": {"ωB97M-V electronic energy": 313.4, "spin–orbit shift": 0.3, "PBE0-D3(BJ) zero-point energy": -10.8, "heating to 298 K": 1.6}, "PBE0-D3(BJ)_entropy_at_298_K_J_per_mol_K": 195, "ωB97M-V_Gibbs_energy_at_1_bar_kJ_per_mol": {"298 K": 246, "500 K": 204, "700 K": 162}, "D3(BJ)_dispersion's_part_of_PBE0's_value_kJ_per_mol": 12.4}, "the_broken_bond_in_PBE0-D3(BJ)": {"ligand": "nPr", "distances_Å": {"Hf–C": 2.223}, "bond_order": 0.81, "relaxed_force_constant_N_per_m": 187, "ligand's_intrinsic_charge_e": -0.41, "ligand's_Bader_charge_e": -0.56, "electronic_energy_to_part_the_unrelaxed_fragments_kJ_per_mol": 347, "their_relaxation_afterwards_kJ_per_mol": {"the rest": -11, "the ligand": -39}}, "ceilings_on_the_rate": {"method": "A rough ceiling, as no path was searched: the equilibrium constant, times the rate at which the two products would rejoin if every collision of hard spheres 5 Å across did so, and at most kT/h. A barrier to rejoining, a change of spin or the need to line up makes the real rate lower, perhaps by powers of ten. It's the forward rate alone, in the high-pressure limit, so a small molecule at a reactor's pressure can be far slower, and a surface far faster. The rates aren't checked against measurements, and an error of 10 kJ/mol changes one 8-fold at 300 °C. The methods share their entropies, whose error can be tenfold too, and isn't in the spread.", "200 °C": {"log10_of_the_rate_per_s": {"ωB97M-V": -13.4, "PBE0-D3(BJ)": -11.6, "r²SCAN-D4": -10.1, "ωB97M(2)": -13.3, "CCSD(T)": -13.0}, "spread_across_methods_in_powers_of_ten": 3.2, "in_ωB97M-V": {"set_by": "the products' parting", "ΔH_kJ_per_mol": 303, "log10_of_the_prefactor_of_exp(−ΔH/RT)_per_s": 20.1}}, "300 °C": {"log10_of_the_rate_per_s": {"ωB97M-V": -7.4, "PBE0-D3(BJ)": -6.0, "r²SCAN-D4": -4.8, "ωB97M(2)": -7.4, "CCSD(T)": -7.1}, "spread_across_methods_in_powers_of_ten": 2.7, "in_ωB97M-V": {"set_by": "the products' parting", "ΔH_kJ_per_mol": 302, "log10_of_the_prefactor_of_exp(−ΔH/RT)_per_s": 20.1}}, "400 °C": {"log10_of_the_rate_per_s": {"ωB97M-V": -3.3, "PBE0-D3(BJ)": -2.0, "r²SCAN-D4": -1.0, "ωB97M(2)": -3.2, "CCSD(T)": -3.0}, "spread_across_methods_in_powers_of_ten": 2.3, "in_ωB97M-V": {"set_by": "the products' parting", "ΔH_kJ_per_mol": 301, "log10_of_the_prefactor_of_exp(−ΔH/RT)_per_s": 20.1}}}, "species": [{"species": "Hf(nPr)(OMe)3", "name": "trimethoxo(propyl)hafnium", "formula": "C6H16HfO3", "spin": "singlet", "starts_relaxed": {"by the learned potential": 40, "by DFT, until clearly higher": 2}, "in_PBE0-D3(BJ)": {"bonds_to_the_centre": [{"ligand": "nPr", "count": 1, "distances_Å": {"Hf–C": 2.223}, "bond_order": 0.81, "relaxed_force_constant_N_per_m": 187, "ligand's_intrinsic_charge_e": -0.41}, {"ligand": "OMe", "count": 3, "distances_Å": {"Hf–O": 1.911}, "bond_order": 1.01, "relaxed_force_constant_N_per_m": 406, "ligand's_intrinsic_charge_e": -0.37}], "angles_degrees": {"C–Hf–O": [104, 105], "O–Hf–O": [114]}, "centre's_charge_e": {"intrinsic": 1.52, "Bader": 2.56}, "dipole_moment_D": 1.9, "highest_filled_level_eV": -6.61, "orbital_gap_eV": 6.27, "zero_point_energy_kJ_per_mol": 567.1, "entropy_at_298_K_J_per_mol_K": 575, "strongest_harmonic_infrared_bands_[cm⁻¹,km/mol]": [[1224, 1318], [1269, 166], [3007, 367], [3074, 219], [3108, 88]], "atoms_Å": "Hf 0.000 0.000 0.000; C 1.854 2.951 2.980; C 1.604 2.123 1.727; C 0.376 1.219 1.821; H 2.738 3.587 2.881; H 2.001 2.304 3.848; H 0.998 3.596 3.194; H 2.494 1.519 1.518; H 1.501 2.799 0.870; H -0.516 1.826 2.031; H 0.479 0.543 2.682; C -2.693 -1.820 0.527; O -1.569 -1.021 0.386; H -2.438 -2.878 0.409; H -3.136 -1.685 1.519; H -3.451 -1.565 -0.221; C 2.687 -1.854 -0.442; O 1.580 -1.055 -0.200; H 3.489 -1.622 0.267; H 3.071 -1.694 -1.454; H 2.435 -2.914 -0.335; C -0.417 2.133 -2.476; O -0.239 1.285 -1.394; H 0.257 1.866 -3.297; H -1.445 2.083 -2.847; H -0.209 3.168 -2.188"}}, {"species": "Hf(OMe)3", "name": "trimethoxohafnium", "formula": "C3H9HfO3", "spin": "doublet", "⟨S²⟩_in_ωB97M-V": 0.751, "starts_relaxed": {"by the learned potential": 32, "by DFT, until clearly higher": 1}, "in_PBE0-D3(BJ)": {"bonds_to_the_centre": [{"ligand": "OMe", "count": 3, "distances_Å": {"Hf–O": 1.909}, "bond_order": 1.01, "relaxed_force_constant_N_per_m": 411, "ligand's_intrinsic_charge_e": -0.38}], "angles_degrees": {"O–Hf–O": [120]}, "centre's_charge_e": {"intrinsic": 1.15, "Bader": 2.07}, "centre's_intrinsic_spin_population": 1.04, "dipole_moment_D": 0.01, "highest_filled_level_eV": -4.47, "orbital_gap_eV": 3.16, "zero_point_energy_kJ_per_mol": 324.6, "entropy_at_298_K_J_per_mol_K": 483, "strongest_harmonic_infrared_bands_[cm⁻¹,km/mol]": [[174, 31], [493, 152], [1222, 1393], [3010, 346], [3079, 203]], "atoms_Å": "Hf 0.000 0.000 0.000; C -3.050 -1.047 0.682; O -1.767 -0.606 0.394; H -3.733 -0.807 -0.138; H -3.430 -0.573 1.593; H -3.061 -2.131 0.830; C 1.439 -0.848 -2.841; O 0.834 -0.495 -1.644; H 0.697 -1.205 -3.563; H 2.171 -1.646 -2.682; H 1.959 0.009 -3.280; C 1.607 1.897 2.164; O 0.934 1.097 1.252; H 0.916 2.586 2.661; H 2.382 2.488 1.666; H 2.087 1.282 2.932"}}, {"species": "nPr", "name": "propyl radical", "formula": "C3H7", "smiles": "[CH2]CC", "spin": "doublet", "⟨S²⟩_in_ωB97M-V": 0.753}], "run_times": ["search over shapes, conformers and spins, with the learned potential OrbMol-v2, 3 runs (10 to 26 atoms): 22 to 258 s each on 4 vCPUs (AMD EPYC).", "PBE0-D3(BJ) relaxations and vibrations, in the DFT code (26 atoms): 403 s on 16 vCPUs (AMD EPYC).", "single points in four functionals, with PBE0's charges and bond orders, in the DFT code (26 atoms): 155 s on 16 vCPUs (AMD EPYC).", "PBE0-D3(BJ) relaxations and vibrations, in the DFT code (16 atoms): 288 s on 8 vCPUs (AMD EPYC).", "single points in four functionals, with PBE0's charges and bond orders, in the DFT code (16 atoms): 140 s on 8 vCPUs (AMD EPYC).", "PBE0-D3(BJ) relaxations and vibrations, in the DFT code (10 atoms): 15 s on 4 vCPUs (AMD EPYC).", "single points in four functionals, with PBE0's charges and bond orders, in the DFT code (10 atoms): 35 s on 4 vCPUs (AMD EPYC).", "PBE0 single points without and with spin–orbit coupling, in the DFT code, 2 runs (16 to 26 atoms): 22 to 48 s each on 8 vCPUs (AMD EPYC).", "CCSD(T) in a triple-zeta basis, and MP2 in a quadruple-zeta one, in the DFT code (26 atoms): 38 s on one H200.", "CCSD(T) in a triple-zeta basis, and MP2 in a quadruple-zeta one, in the DFT code, in which at least one calculation stopped for want of memory (16 atoms): 110 s on 16 vCPUs (AMD EPYC).", "CCSD(T) in a triple-zeta basis, and MP2 in a quadruple-zeta one, in the DFT code (16 atoms): 1,003 s on 32 vCPUs (AMD EPYC).", "PBE0 single points without and with spin–orbit coupling, in the DFT code (10 atoms): 13 s on 4 vCPUs (AMD EPYC).", "CCSD(T) in a triple-zeta basis, and MP2 in a quadruple-zeta one, in the DFT code (10 atoms): 22 s on 8 vCPUs (AMD EPYC).", "PBE0-D3(BJ) single points of the two unrelaxed fragments, in the DFT code (16 atoms): 15 s on 8 vCPUs (AMD EPYC)."]}